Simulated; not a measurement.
{"formula": "RuSbS", "space_group": "P2_1/c", "property": "relaxed structure and formation energy", "method": {"name": "r²SCAN", "program": "dft", "known_error": "On compounds other than oxides and halides in our tests, it missed measured formation enthalpies by 0.06 eV per atom and volumes by 1.6% on average. Its competing phases and elements may have used one too. Put on one zero, their energies agreed within 0.13 meV per atom in nine of ten, but about one magnetic run in fifty ended in another state."}, "notes": ["A learned potential took the relaxation's first steps, and DFT finished it. No distortion of lower symmetry was looked for, except any that an order of spins or orbitals brings, so the crystal may be unstable against one.", "The values with spin–orbit coupling rest on a further run, with no atom moved. All the others leave it out.", "The hull is built from a list of measured and predicted phases of these elements, in the same method. Most of those were relaxed by a learned potential and then loosely by DFT, which in a few left the potential's cell as it was.", "In our tests the cohesive energies of 22 transition metals missed by 0.4 eV per atom on average, and a compound carries its elements' errors in proportion.", "The formation energy is relative to hcp Ru, rhombohedral Sb and orthorhombic S₈.", "Our list of phases has no other structure of this formula, so none was compared."], "caution": "Some of these results are doubtful; see the notes after them.", "values": {"formation_energy_eV_per_atom": -0.535, "energy_above_hull_meV_per_atom": 0, "cohesive_energy_eV_per_atom": 4.47, "band_gap_eV": 1.05, "gap_is_direct": false, "least_direct_gap_eV": 1.26, "density_g_per_cm3": 7.63, "volume_Å3_per_atom": 18.5, "magnetic_order": "none", "formation_energy_with_spin_orbit_eV_per_atom": -0.532, "band_gap_with_spin_orbit_eV": 1.05, "least_direct_gap_with_spin_orbit_eV": 1.19, "dimensions_of_bonding": 3, "is_polar": false, "nearest_neighbours_Å": {"Ru–S": 2.32, "Sb–S": 2.59}, "neighbours": {"Ru": "3 S (1 at 2.32, 1 at 2.36 and 1 at 2.39 Å), 3 Sb (1 at 2.62, 1 at 2.65 and 1 at 2.67 Å) and 1 Ru at 2.82 Å", "Sb": "3 S (1 at 2.59, 1 at 3.32 and 1 at 3.36 Å), 3 Ru (1 at 2.62, 1 at 2.65 and 1 at 2.67 Å) and 1 Sb at 3.28 Å [3 more S at 3.55 to 3.62 Å]", "S": "3 Ru (1 at 2.32, 1 at 2.36 and 1 at 2.39 Å) and 3 Sb (1 at 2.59, 1 at 3.32 and 1 at 3.36 Å)"}, "lowest_mixture_of_other_formulas": [{"formula": "RuS2", "space_group": "Pa-3", "share_of_atoms": 0.5, "formation_energy_eV_per_atom": -0.703, "structure_is_from": "the Materials Project"}, {"formula": "RuSb2", "space_group": "Pnnm", "share_of_atoms": 0.5, "formation_energy_eV_per_atom": -0.286, "structure_is_from": "the Materials Project"}], "energy_above_that_mixture_meV_per_atom": -40}, "measured": ["Measured: density 7.76 g/cm³ (arsenopyrite type, 298 K, X-ray density)."], "structure": {"cell": {"a": 6.221, "b": 6.158, "c": 6.232, "beta": 111.59}, "sites": [["Ru", "4e", 0.204, 0.0124, 0.1974], ["Sb", "4e", 0.3506, 0.6287, 0.1291], ["S", "4e", 0.1471, 0.1321, 0.8204]], "relaxed_in": "r²SCAN", "before_relaxation": {"source": "a calculated one from the Materials Project", "space_group": "P2_1/c", "cell": {"a": 6.255, "b": 6.187, "c": 6.267, "beta": 111.66}, "sites": [["Ru", "4e", 0.2036, 0.0129, 0.1975], ["Sb", "4e", 0.3509, 0.629, 0.1297], ["S", "4e", 0.1474, 0.1335, 0.8213]]}}, "notes_on_the_results": {"notes": ["Through its 3 S, Ru shares an edge with 1 Ru, and corners with 4 Ru (Ru–S–Ru 126 to 128°) and 9 Sb. Through its 3 S, Sb shares an edge with 1 Sb, and corners with 9 Ru and 4 Sb (Sb–S–Sb 74 to 129°).", "The relaxed crystal is itself among the listed phases, one from the Materials Project, and the Materials Project or the COD lists a sample in its space group.", "No moments survive from a start with parallel spins.", "The band gap is indirect, from the zone-boundary point k = (0.5, 0, 0) to Γ. The least direct gap lies at a point near k = (0.42, 0.47, −0.55). Here k is in the reciprocal axes of the conventional cell.", "Without spin–orbit coupling, a narrow gap in r²SCAN of a compound of Sb, Te, Hg or Tl can be too wide as well as too narrow."]}, "run_times": {"relaxation_and_ground_state": ["r²SCAN single point, 3 runs (12 atoms): from 5 s (36 k-points) to 19 s (180 k-points) on 4 vCPUs (AMD EPYC), summing to 39 s.", "r²SCAN relaxation (12 atoms, 40 k-points, 5 steps): 16 s on 4 vCPUs (AMD EPYC).", "r²SCAN single point with band energies (12 atoms, 40 k-points, bands at 111 k-points): 9 s on 16 vCPUs (AMD EPYC).", "r²SCAN single point with band energies, 4 runs (12 atoms, 40 k-points): from 7 s (bands at 15 k-points) to 17 s (bands at 72 k-points) on 4 vCPUs (AMD EPYC), summing to 49 s.", "r²SCAN+SOC single point with band energies (12 atoms, 36 k-points, bands at 15 k-points): 10 s on 16 vCPUs (AMD EPYC).", "Together these used 12 vCPU-minutes."]}}